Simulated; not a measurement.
{"formula": "CsPdCr2O8", "space_group": "P-3", "property": "band gap", "method": {"name": "HSE06, without phonons or spin–orbit coupling", "program": "dft", "known_error": "In our one test on a magnet of a 4d or 5d metal HSE06's gap was about 2 eV wider than the measured one, and in 44 magnetic insulators of 3d metals it missed by 0.7 eV on average."}, "notes": ["Whether the gap is direct is judged in the zone of the magnetic cell, which is twice as large as the crystal's primitive cell and folds its bands.", "The remaining notes are on the crystal's structure and ground state.", "r²SCAN can choose the wrong magnetic order, or give one to a crystal that really has none."], "caution": "The crystal's structure or ground state is in some doubt; see the notes after the results.", "values": {"band_gap_eV": 1.74, "gap_type": "indirect", "least_direct_gap_eV": 1.82, "sizes_of_the_largest_moments_within_atomic_spheres_μB": {"Pd": 0.55}}, "structure": {"cell": {"a": 5.157, "c": 8.524}, "sites": [["Cs", "1a", 0, 0, 0], ["Pd", "1b", 0, 0, 0.5], ["Cr", "2d", "1/3", "2/3", 0.2983], ["O", "2d", "1/3", "2/3", 0.11], ["O", "6g", 0.0498, 0.3401, 0.3571]], "relaxed_in": "r²SCAN", "starting_structure": "a calculated one from the Alexandria database"}, "ground_state": {"method": "r²SCAN", "program": "dft", "energy_above_hull_meV_per_atom": 18, "band_gap_eV": 0.61, "magnetic_order": "antiferromagnetic"}, "notes_on_the_results": {"notes": ["The remaining notes are on the crystal's structure and ground state.", "A distortion to a lower symmetry strains the crystal by up to 2.1% and shifts atoms by up to 0.08 Å, which is averaged out in the structure that is given."]}, "run_times": {"this_property": ["HSE06 single point with band energies (24 atoms, 20 k-points, bands at 8 k-points, spin-polarised): 79 s on 16 vCPUs (Intel Xeon)."]}}